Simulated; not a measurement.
{"material": "amorphous SiO₂/largely crystalline HfO₂ with an oxide layer of 75% Y and 25% Lu", "family": "dipole layers between amorphous silica and largely crystalline hafnia", "design": {"dopant": "Y", "codopant": "Lu", "share": 25}, "added_cations_1e14_per_cm2": {"Lu": 1.81, "Y": 5.44}, "method": "Learned potentials made this structure. NEP89 quenched the two films, and PET-MAD relaxed them, and then, with every mass set to 25 u, melted the middle of the stack at 5000 K, held it at 3200 K for 4.5 ps, cooled it to 1400 K in 9 ps and then to 100 K, and relaxed it. r²SCAN at 500 eV (PAW, Γ point, dipole correction) then relaxed it for up to 12 steps, towards 0.12 eV/Å. Atoms tagged 0 stayed where the potentials put them, and those tagged 2 moved as one body. The undoped stacks' and crystalline oxides' values were calculated beforehand in the DFT code, with the same PAW files. A threshold shift is the vacuum step of a blank, which is the same stack with a layer of HfO₂, less this stack's.", "check_against_measurements": "This method missed its check: for six elements, differences between mean shifts were 0.32 V off, where 0.25 was allowed and predicting no change gives 0.44. That supports a large change's direction, and not its size. The other quantities are unchecked. No measured shift was compared for Lu. Measured with Y alone, in other stacks: −0.14 V for 0.1 nm of its oxide, and −0.22 V for 0.7 nm (Zheng et al., IEEE Transactions on Electron Devices, 2022).", "limits": "There is no silicon channel, gate metal or fixed charge, and the layer was put at the interface by hand. The potentials have no explicit long-range electrostatics. PET-MAD's energies favour large dipoles more than r²SCAN's do, so it probably exaggerates differences between layers. The slab's free faces can set its gap. The melt's height is fixed by an assumed volume for each oxide, which the added thickness mostly repeats.", "note": "This is one small glass. Its step scatters from glass to glass by 0.6 to 1.2 V, depending on the layer, so only the mean of many is a prediction. A state's shares are as the DFT code divides it among the atoms, and another division would give other shares.", "zero_of_the_shifts": "The blank only adds HfO₂ to HfO₂, which should shift nothing, yet its vacuum step lies 0.26 ± 0.05 V from that of the stack with no layer, for an unknown cause. So the zero of these shifts is unsure by about that much, and those from the blank were mostly more negative than the measured ones.", "threshold_shift_of_all_cells_V": {"mean": -0.288, "standard_error": 0.077, "cells": 128, "mean_from_the_stack_with_no_layer": -0.024}, "r2SCAN": {"vacuum_step_hafnia_less_silica_eV": -2.288, "slab_gap_eV": 3.651, "highest_filled_state_shares": {"O": 0.91, "Si": 0.02, "Hf": 0.0, "Y": 0.01, "Lu": 0.06}, "lowest_empty_state_shares": {"O": 0.41, "Si": 0.0, "Hf": 0.59, "Y": 0.01, "Lu": 0.0}, "threshold_shift_V": 1.372, "largest_force_left_eV_per_angstrom": 0.111, "dopants": {"Lu": {"effective_coordination_number": 5.26, "oxygen_bond_angstrom": 2.201, "share_of_its_oxygens_on_Si": 0.27, "share_of_its_oxygens_on_Hf": 0.64}, "Y": {"effective_coordination_number": 5.42, "oxygen_bond_angstrom": 2.263, "share_of_its_oxygens_on_Si": 0.38, "share_of_its_oxygens_on_Hf": 0.76}}, "Si_O_Si_bridges": 41, "oxygens_on_one_Si": 14, "O_O_bonds": 0}, "structure_from_the_learned_potentials": {"cell_angstrom": [10.5, 10.5, 30.0], "elements": "O O O O O O O O O O Si O O Si O Si O Si Si Si O O Si O Si Si O O O O O O O O O Si Si Si Si O O O O Si Si Si Si O O O O O O Si O Si Si Si O Si Si O O O Si O O O O O O O O O Hf O O Hf O O O O Hf Hf O Hf Hf O O O O O O O Hf Hf Hf O O O Hf O O O O Hf O O O O O Hf Hf O O O O Hf O O O Hf Hf O O Hf Hf O O O Hf O Hf O O Hf Hf O Hf O Hf O O O Y Y O Lu O Y O O O O Lu Y O O Y O O O O Y", "tags": "11111101011001100110110011000111111010000000110010101101010001010100000021221212222211112112111112211221111222121222221121212211222221111121221111111111111111111111", "positions_angstrom": [[2.251, 5.006, 12.477], [4.782, 4.407, 12.222], [9.655, 9.996, 11.229], [1.501, 0.467, 10.195], [0.354, 6.696, 11.118], [3.544, 5.509, 10.231], [4.453, 9.65, 7.118], [5.981, 7.831, 15.302], [8.537, 1.467, 6.67], [8.315, 6.776, 11.074], [3.372, 4.422, 11.448], [7.376, 3.233, 5.357], [0.946, 4.693, 7.359], [5.094, 4.052, 13.773], [6.132, 0.094, 10.946], [6.876, 3.673, 9.28], [5.668, 2.308, 6.882], [1.313, 10.362, 14.91], [1.698, 2.053, 10.578], [7.638, 4.477, 6.398], [6.997, 4.702, 10.576], [7.02, 2.128, 9.702], [7.037, 1.801, 6.142], [3.736, 7.984, 9.177], [9.878, 3.262, 12.117], [10.487, 10.311, 9.882], [4.227, 7.091, 6.771], [0.634, 2.072, 6.95], [2.06, 8.692, 7.252], [0.626, 6.521, 14.108], [8.579, 8.966, 13.708], [2.836, 10.168, 15.654], [2.538, 6.984, 17.148], [0.485, 2.239, 11.616], [8.612, 2.31, 12.548], [10.15, 5.696, 7.382], [6.347, 6.366, 14.713], [1.544, 3.213, 7.688], [5.978, 0.838, 9.529], [6.539, 0.26, 5.765], [0.088, 8.867, 9.084], [5.784, 6.479, 8.747], [7.687, 3.846, 7.896], [4.573, 2.698, 8.008], [6.882, 6.09, 11.509], [4.587, 6.727, 9.836], [0.469, 8.68, 7.502], [9.09, 5.178, 6.257], [5.538, 6.962, 11.142], [5.279, 3.87, 8.922], [5.011, 5.406, 14.662], [10.352, 9.984, 6.726], [6.589, 3.471, 13.782], [7.71, 2.356, 13.963], [9.738, 0.863, 8.857], [1.224, 5.043, 13.696], [5.798, 6.813, 7.14], [9.628, 5.928, 10.487], [4.536, 1.378, 8.964], [9.944, 0.983, 7.256], [3.575, 8.362, 7.588], [9.558, 4.371, 11.023], [6.461, 5.6, 6.311], [8.694, 2.919, 15.1], [6.073, 9.755, 6.981], [6.945, 6.192, 13.155], [9.519, 5.755, 8.876], [6.605, 8.215, 6.829], [3.15, 3.108, 7.347], [6.627, 10.364, 8.397], [1.504, 2.949, 9.276], [10.481, 7.232, 6.985], [4.622, 1.312, 22.826], [9.837, 0.058, 21.002], [1.119, 8.033, 24.216], [1.117, 9.287, 22.632], [10.102, 4.897, 16.75], [6.368, 5.449, 23.115], [2.596, 2.858, 20.172], [1.122, 6.562, 22.828], [6.368, 4.074, 24.585], [8.116, 9.289, 22.633], [9.869, 5.45, 23.115], [4.621, 2.782, 24.217], [1.745, 4.591, 15.168], [1.069, 4.186, 20.523], [8.141, 4.065, 16.717], [7.935, 4.955, 18.647], [8.119, 6.565, 22.825], [10.273, 2.721, 20.167], [10.136, 8.095, 20.269], [1.122, 4.036, 22.636], [10.492, 0.009, 15.868], [6.374, 9.923, 20.836], [0.857, 6.353, 16.169], [1.116, 9.415, 20.515], [9.769, 1.145, 18.93], [2.871, 1.634, 24.643], [2.869, 4.075, 24.594], [9.48, 2.427, 17.492], [6.322, 1.244, 18.165], [9.864, 1.635, 24.643], [2.871, 6.886, 24.643], [2.909, 5.291, 20.984], [1.129, 0.21, 18.977], [2.995, 6.447, 18.995], [7.37, 5.65, 15.781], [6.368, 9.326, 24.591], [8.12, 1.317, 22.817], [4.619, 6.564, 22.824], [7.813, 1.69, 19.556], [9.867, 0.199, 23.116], [4.359, 3.75, 20.511], [6.368, 6.883, 24.642], [9.869, 6.885, 24.641], [4.625, 9.288, 22.63], [4.616, 4.037, 22.634], [2.869, 0.2, 23.115], [2.592, 8.054, 20.132], [8.762, 9.916, 18.597], [1.118, 1.312, 22.832], [3.292, 1.758, 15.604], [4.621, 8.033, 24.215], [7.643, 7.434, 19.657], [2.869, 9.326, 24.584], [8.119, 2.783, 24.212], [4.503, 9.163, 20.441], [6.663, 2.875, 17.191], [8.119, 4.041, 22.63], [6.374, 1.632, 24.64], [8.118, 8.034, 24.216], [9.868, 4.077, 24.587], [6.371, 0.197, 23.115], [6.276, 4.97, 20.911], [4.595, 1.151, 16.927], [6.297, 6.03, 19.257], [8.287, 9.226, 20.389], [5.052, 2.155, 19.579], [1.119, 2.785, 24.22], [2.962, 10.482, 20.984], [2.87, 5.447, 23.12], [9.864, 9.326, 24.588], [9.818, 5.222, 20.956], [1.169, 5.512, 18.978], [0.346, 2.812, 15.816], [8.615, 9.33, 15.903], [10.48, 4.0, 13.446], [3.048, 1.262, 18.788], [6.748, 10.145, 16.928], [8.262, 3.579, 20.487], [7.235, 0.85, 14.113], [9.954, 7.595, 16.86], [3.007, 2.835, 11.191], [4.91, 7.495, 19.246], [7.773, 10.416, 12.274], [10.304, 8.19, 12.614], [2.154, 2.36, 17.087], [4.508, 4.974, 18.876], [9.629, 6.526, 18.88], [1.194, 9.306, 13.745], [1.566, 1.453, 14.478], [4.459, 10.051, 18.708], [4.105, 2.938, 14.306], [4.801, 9.284, 16.564]]}, "structure_after_r2SCAN": {"cell_angstrom": [10.5, 10.5, 30.0], "elements": "O O O O O O O O O O Si O O Si O Si O Si Si Si O O Si O Si Si O O O O O O O O O Si Si Si Si O O O O Si Si Si Si O O O O O O Si O Si Si Si O Si Si O O O Si O O O O O O O O O Hf O O Hf O O O O Hf Hf O Hf Hf O O O O O O O Hf Hf Hf O O O Hf O O O O Hf O O O O O Hf Hf O O O O Hf O O O Hf Hf O O Hf Hf O O O Hf O Hf O O Hf Hf O Hf O Hf O O O Y Y O Lu O Y O O O O Lu Y O O Y O O O O Y", "tags": "11111101011001100110110011000111111010000000110010101101010001010100000021221212222211112112111112211221111222121222221121212211222221111121221111111111111111111111", "positions_angstrom": [[2.266, 4.905, 12.39], [4.812, 4.364, 12.132], [9.649, 9.974, 11.203], [1.52, 0.435, 10.152], [0.394, 6.565, 11.106], [3.557, 5.507, 10.191], [4.453, 9.65, 7.118], [5.881, 7.74, 15.151], [8.537, 1.467, 6.67], [8.357, 6.724, 11.104], [3.402, 4.37, 11.36], [7.376, 3.233, 5.357], [0.946, 4.693, 7.359], [5.072, 3.954, 13.671], [6.076, 0.068, 10.93], [6.876, 3.673, 9.28], [5.668, 2.308, 6.882], [1.234, 10.296, 14.771], [1.738, 2.014, 10.541], [7.638, 4.477, 6.398], [7.01, 4.692, 10.566], [7.013, 2.125, 9.704], [7.037, 1.801, 6.142], [3.736, 7.984, 9.177], [9.88, 3.192, 12.028], [10.493, 10.309, 9.869], [4.227, 7.091, 6.771], [0.634, 2.072, 6.95], [2.06, 8.692, 7.252], [0.661, 6.468, 14.007], [8.539, 8.81, 13.62], [2.736, 10.094, 15.526], [2.569, 6.922, 16.952], [0.538, 2.2, 11.594], [8.6, 2.251, 12.413], [10.15, 5.696, 7.382], [6.272, 6.266, 14.649], [1.544, 3.213, 7.688], [5.978, 0.838, 9.529], [6.539, 0.26, 5.765], [0.088, 8.867, 9.084], [5.784, 6.479, 8.747], [7.687, 3.846, 7.896], [4.573, 2.698, 8.008], [6.893, 6.058, 11.496], [4.594, 6.733, 9.83], [0.469, 8.68, 7.502], [9.09, 5.178, 6.257], [5.564, 6.958, 11.136], [5.279, 3.87, 8.922], [4.956, 5.284, 14.59], [10.352, 9.984, 6.726], [6.58, 3.404, 13.718], [7.693, 2.268, 13.805], [9.738, 0.863, 8.857], [1.223, 4.981, 13.582], [5.798, 6.813, 7.14], [9.644, 5.849, 10.473], [4.536, 1.378, 8.964], [9.944, 0.983, 7.256], [3.575, 8.362, 7.588], [9.544, 4.272, 10.913], [6.461, 5.6, 6.311], [8.692, 2.811, 14.936], [6.073, 9.755, 6.981], [6.943, 6.086, 13.137], [9.519, 5.755, 8.876], [6.605, 8.215, 6.829], [3.15, 3.108, 7.347], [6.627, 10.364, 8.397], [1.504, 2.949, 9.276], [10.481, 7.232, 6.985], [4.571, 1.079, 22.55], [9.794, -0.143, 20.724], [1.069, 7.8, 23.94], [1.066, 9.054, 22.357], [10.021, 4.813, 16.559], [6.318, 5.215, 22.84], [2.565, 2.664, 19.934], [1.071, 6.328, 22.552], [6.317, 3.841, 24.31], [8.065, 9.056, 22.357], [9.818, 5.217, 22.84], [4.571, 2.548, 23.942], [1.741, 4.497, 15.048], [1.034, 3.982, 20.24], [8.089, 3.93, 16.527], [7.934, 4.726, 18.474], [8.068, 6.331, 22.55], [10.254, 2.502, 19.919], [10.064, 7.897, 20.034], [1.072, 3.802, 22.36], [10.415, -0.078, 15.727], [6.32, 9.738, 20.584], [0.866, 6.25, 16.041], [1.06, 9.204, 20.246], [9.768, 0.949, 18.645], [2.82, 1.401, 24.367], [2.818, 3.842, 24.318], [9.441, 2.33, 17.315], [6.27, 1.072, 17.948], [9.814, 1.402, 24.367], [2.82, 6.652, 24.368], [2.863, 5.093, 20.72], [1.098, -0.02, 18.702], [2.985, 6.266, 18.761], [7.238, 5.604, 15.807], [6.318, 9.092, 24.315], [8.069, 1.084, 22.541], [4.569, 6.33, 22.548], [7.805, 1.42, 19.318], [9.816, -0.034, 22.841], [4.327, 3.573, 20.24], [6.317, 6.65, 24.367], [9.818, 6.652, 24.366], [4.575, 9.055, 22.355], [4.566, 3.803, 22.359], [2.818, -0.034, 22.84], [2.542, 7.854, 19.901], [8.75, 9.711, 18.297], [1.068, 1.079, 22.557], [3.228, 1.681, 15.443], [4.57, 7.8, 23.94], [7.585, 7.257, 19.33], [2.819, 9.093, 24.309], [8.069, 2.55, 23.936], [4.447, 8.962, 20.187], [6.633, 2.722, 17.013], [8.069, 3.808, 22.354], [6.323, 1.399, 24.364], [8.068, 7.8, 23.941], [9.817, 3.844, 24.311], [6.321, -0.037, 22.839], [6.228, 4.788, 20.633], [4.538, 1.036, 16.732], [6.265, 5.815, 18.948], [8.23, 9.046, 20.082], [5.024, 1.958, 19.385], [1.069, 2.552, 23.944], [2.899, 10.282, 20.724], [2.82, 5.214, 22.844], [9.814, 9.093, 24.312], [9.786, 5.004, 20.694], [1.159, 5.326, 18.692], [0.318, 2.764, 15.66], [8.575, 9.178, 15.808], [10.438, 3.982, 13.348], [2.996, 1.062, 18.571], [6.67, 9.989, 16.734], [8.228, 3.336, 20.225], [7.194, 0.776, 13.974], [9.966, 7.481, 16.708], [3.075, 2.776, 11.104], [4.876, 7.268, 19.096], [7.729, 10.26, 12.207], [10.284, 8.104, 12.512], [2.101, 2.257, 16.946], [4.474, 4.773, 18.593], [9.582, 6.313, 18.653], [1.153, 9.27, 13.583], [1.502, 1.383, 14.331], [4.404, 9.847, 18.464], [4.077, 2.815, 14.13], [4.696, 9.176, 16.319]]}, "run_times": ["melt and quench of 2 cells with the learned potential PET-MAD, 64 runs (164 atoms): 2,551 to 5,134 s each on 4 vCPUs (AMD EPYC, Intel Xeon).", "r²SCAN relaxation, 128 runs (164 atoms): 140 to 786 s each on 16 vCPUs (AMD EPYC, Intel Xeon).", "HSE06 single point, 4 runs (164 atoms): 558 to 772 s each on 16 vCPUs (AMD EPYC)."]}